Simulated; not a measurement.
{"formula": "EuCd2P2", "space_group": "P-3m1", "property": "optical response and colour of a metal", "method": {"name": "r²SCAN", "program": "dft", "known_error": "In our tests on 21 metals, its reflectance near 633 nm missed the measured one by 4 percentage points in the median, but by 19 to 28 in copper, TiN and AuAl₂, and in an earlier test by 38 in VN."}, "notes": ["The spectrum is that of independent particles, without local fields or spin–orbit coupling. The free electrons' damping isn't calculated, but taken as 0.1 eV. The transitions between bands are smeared by 0.1 eV, and their lifetimes, which would smooth peaks and dips, are left out.", "A reflectance is a flat surface's at normal incidence, and the colour is that of its mirror reflection in daylight. They and ε are means over polarisations. The film is free-standing and has that mean ε, and the sunlight is AM1.5G. The sphere is far smaller than the wavelength, and a value for a range is a mean over photon energy.", "These are the figures of the magnetic order that is given, and can change much with that order. The plasma energy and colour can be far off if the moments are false. r²SCAN misplaces the f levels of Eu, so the transitions from or to them are unreliable.", "The remaining notes are on the crystal's structure and ground state.", "r²SCAN can make the volume of a compound of divalent Eu 5% too small.", "r²SCAN can choose the wrong magnetic order in a metal."], "caution": "Some of these results are doubtful; see the notes after them.", "values": {"unscreened_plasma_energy_of_free_electrons_eV": null, "polarisation_of_plasmon_and_onset": "none, as they are those of the mean ε", "lowest_plasmon_eV": null, "interband_onset_eV": null, "reflectance_percent": {"450 nm": 42, "550 nm": 35, "633 nm": 33, "650 nm": 33}, "permittivity_at_633_nm": {"ε1": 13, "ε2": 3.8}, "interband_ε2": {"0.5 eV": 11, "0.75 eV": 7.5, "1 eV": 6.1, "1.25 eV": 3.6, "1.5 eV": 2.9, "2 eV": 3.9, "3 eV": 13, "5 eV": 11}, "colour_CIELAB": {"L*": 66, "a*": 0, "b*": -8, "C*": 8}, "sunlight_absorbed_by_an_opaque_piece_percent": 66, "daylight_through_a_10_nm_film_percent": 48, "width_of_hyperbolic_range_eV": 0.0, "absorption_of_a_small_sphere_in_water_um2_per_um3": {"400 to 700 nm": 5.3, "700 to 1350 nm": 2.6}, "mean_interband_ε2_from_800_to_2500_nm": 5.9}, "structure": {"cell": {"a": 4.335, "c": 7.112}, "sites": [["Eu", "1a", 0, 0, 0], ["Cd", "2d", "1/3", "2/3", 0.3618], ["P", "2d", "1/3", "2/3", 0.7532]], "relaxed_in": "r²SCAN", "starting_structure": "a calculated one from the Materials Project"}, "measured": ["The measured band gap is 1.23 eV, at 4 K, by infrared transmission, on a single crystal, taken here to be of the form with space group P-3m1 (Nasrallah et al., arXiv:2409.18722, 2024).", "A measured gap includes the effects of vibrations and of spin–orbit coupling, which usually narrow it, and an optical one is lower again by the exciton's binding. Where the gap is indirect, a value that isn't said to be direct or indirect may be the lowest direct gap."], "ground_state": {"method": "r²SCAN", "program": "dft", "energy_above_hull_meV_per_atom": 0, "magnetic_order": "ferromagnetic", "kind_of_order_is_decided_in_this_method": false}, "notes_on_the_results": {"notes": ["A gap has been measured in this crystal, though the bands that are used here have none. So it may really be no metal, and the results hold only for the calculated state.", "In this method it is a semimetal, whose few free carriers depend on how the Fermi level is smeared. Their plasma energy comes out under 0.1 eV, which is too rough to count as a value, and the plasmon gets none either.", "Up to 8 eV, the mean ε₂ of the transitions between bands has local peaks of 11 at 0.5 eV and 16 at 3.6 eV. It is already over 1 at 0.3 eV, the lowest energy that is looked at, so no onset is given.", "Between 0.5 and 5 eV, a small sphere of it in water absorbs with its most prominent peak at 1.04 eV, where its cross-section for each volume is 3.2 μm² per μm³ and ε is 8.5 + 6.0i for the polarisation that absorbs most. By 5 eV that cross-section has risen further, to 47. The sphere's plasmon needs ε₁ near −3.5 and a small ε₂.", "From 4.35 eV to 4.85 eV, ε₁ is negative for one polarisation and positive for another. But to count as hyperbolic it has to be larger in size than ε₂ in both, and no such range is 0.05 eV wide. Within that stretch it comes nearest at 4.68 eV, where ε is −0.94 + 11i across c and 2.4 + 12i along c.", "The remaining notes are on the crystal's structure and ground state.", "The magnetic order is undecided, since the lowest states are too close to rank with confidence.", "r²SCAN puts europium's filled 4f states too high, which often closes a gap, and then makes its magnetic order unreliable. In that functional the crystal's electrons nearly fill whole bands, so the real one may well be a semiconductor."]}, "run_times": {"this_property": ["r²SCAN single point with independent-particle optics (5 atoms, 1,176 k-points, 45 empty bands, spin-polarised): 19 min on 4 vCPUs (AMD EPYC)."]}}